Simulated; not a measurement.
{"formula": "SrAgO2", "space_group": "P4/mmm", "property": "Bader charges", "method": {"name": "r²SCAN, with Bader's analysis of the density", "program": "our DFT code", "known_error": "In our tests on over 100 crystals, our DFT code's and VASP's mean charges of an element differed by 0.01 e in the median, and by about 0.3 e at most, in perchlorates, where our DFT code's match a calculation with all the electrons."}, "notes": ["A Bader charge is not an oxidation state: in a salt it's usually smaller, and in an alloy it also counts how the atoms share the space.", "Our own script averages the atoms' charges, and gives any maximum of the density on a bond between two like atoms of a non-metal or metalloid to those atoms.", "Electrons between the atoms, as in an electride, count as an atom's unless the density has a maximum there."], "caution": "The crystal's structure or ground state is in some doubt; see the notes after the results.", "structure": {"cell": {"a": 4.198, "c": 3.363}, "sites": [["Ag", "1a", 0, 0, 0], ["Sr", "1d", 0.5, 0.5, 0.5], ["O", "2f", 0, 0.5, 0]], "relaxed_in": "r²SCAN", "starting_structure": "a calculated one from the Alexandria database"}, "values": {"mean_charges_e": {"Ag": 0.8, "Sr": 1.6, "O": -1.2}, "mean_basin_volumes_Å3": {"Ag": 16.7, "Sr": 16.1, "O": 13.2}}, "ground_state": {"method": "r²SCAN", "program": "our DFT code", "energy_above_hull_meV_per_atom": 0, "magnetic_order": "none"}, "notes_on_the_results": {"notes": ["The remaining notes are on the crystal's structure and ground state.", "The crystal's relaxation began in space group Pmma with 8 atoms in the primitive cell, and ended within 0.03 Å of the higher symmetry of space group P4/mmm.", "Learned potentials relaxed some other structures of this formula and put them higher, and DFT didn't calculate them, so one may still be lower.", "By the formula's charges, there are holes on its Ag or its anions, which r²SCAN may spread too far. So the real crystal may have moments or a gap, as most other salts with such holes do in our calculations."]}, "run_times": {"this_property": ["Our DFT code, r²SCAN single point with Bader charges (4 atoms, 3,388 k-points): 20 s on 4 vCPUs (Intel Xeon)."]}}